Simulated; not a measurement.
{"formula": "HfZr3Mo8", "space_group": "R3m", "property": "relaxed structure and formation energy", "method": {"name": "r²SCAN", "program": "dft", "known_error": "On alloys and other crystals with few anions or none in our tests, it missed measured formation enthalpies by 0.05 eV per atom and volumes by 1.5% on average. Its competing phases and elements may have used any of our builds. Put on one zero, their energies agreed within 0.13 meV per atom in nine of ten, but about one magnetic run in fifty ended in another state."}, "notes": ["A learned potential took the relaxation's first steps, and DFT finished it. No distortion of lower symmetry was looked for, except any that an order of spins or orbitals brings, so the crystal may be unstable against one.", "The values with spin–orbit coupling rest on a further run, with no atom moved. All the others leave it out.", "The hull is built from a list of measured and predicted phases of these elements, in the same method. Most of those were relaxed by a learned potential and then loosely by DFT, which in a few left the potential's cell as it was.", "In our tests the cohesive energies of 22 transition metals missed by 0.4 eV per atom on average, and a compound carries its elements' errors in proportion.", "The states at the Fermi level are averaged over about 0.1 eV.", "A label such as Zr1 counts that element's sites, in the structure's order.", "The formation energy is relative to hcp Hf, ω-Zr (lower in r²SCAN than its usual form) and bcc Mo.", "Our list of phases has no other structure of this formula, so none was compared."], "values": {"formation_energy_eV_per_atom": -0.14, "energy_above_hull_meV_per_atom": 0, "cohesive_energy_eV_per_atom": 5.85, "band_gap_eV": 0.0, "states_at_fermi_level_per_eV_per_atom": 0.52, "unenhanced_sommerfeld_coefficient_mJ_per_K2_per_mol_of_atoms": 1.22, "density_g_per_cm3": 9.28, "volume_Å3_per_atom": 18.18, "magnetic_order": "none", "formation_energy_with_spin_orbit_eV_per_atom": -0.14, "band_gap_with_spin_orbit_eV": 0.0, "states_at_fermi_level_with_spin_orbit_per_eV_per_atom": 0.52, "dimensions_of_bonding": 3, "is_polar": true, "nearest_neighbours_Å": {"Mo–Mo": 2.68, "Zr–Mo": 3.13, "Hf–Mo": 3.14}, "neighbours": {"Hf": "12 Mo at 3.14 Å and 4 Zr at 3.28 Å", "Zr1": "12 Mo (9 at 3.14 and 3 at 3.16 Å), 1 Hf at 3.28 Å and 3 Zr at 3.29 Å", "Zr2": "12 Mo (3 at 3.14 and 9 at 3.15 Å) and 4 Zr at 3.29 Å", "Zr3": "12 Mo (3 at 3.13 and 9 at 3.14 Å), 3 Hf at 3.28 Å and 1 Zr at 3.29 Å", "Mo1": "6 Mo at 2.68 Å, 3 Zr at 3.14 Å and 3 Hf at 3.14 Å [icosahedron]", "Mo2": "6 Mo at 2.69 Å and 6 Zr at 3.14 Å [icosahedron]", "Mo3": "6 Mo (5 at 2.68 and 1 at 2.69 Å), 1 Hf at 3.14 Å and 5 Zr (2 at 3.14, 2 at 3.15 and 1 at 3.16 Å) [icosahedron]", "Mo4": "6 Mo (5 at 2.68 and 1 at 2.69 Å), 4 Zr (1 at 3.13, 2 at 3.14 and 1 at 3.15 Å) and 2 Hf at 3.14 Å [icosahedron]"}, "lowest_mixture_of_other_formulas": [{"formula": "ZrMo2", "space_group": "Fd-3m", "share_of_atoms": 0.667, "formation_energy_eV_per_atom": -0.13, "structure_is_from": "the Materials Project"}, {"formula": "Hf3ZrMo8", "space_group": "R3m", "share_of_atoms": 0.333, "formation_energy_eV_per_atom": -0.158, "structure_is_by_analogy": true}], "energy_above_that_mixture_meV_per_atom": -1}, "structure": {"cell": {"a": 5.362, "c": 26.289}, "sites": [["Hf", "3a", 0, 0, 0], ["Zr", "3a", 0, 0, 0.1247], ["Zr", "3a", 0, 0, 0.4999], ["Zr", "3a", 0, 0, 0.6252], ["Mo", "3a", 0, 0, 0.3124], ["Mo", "3a", 0, 0, 0.8125], ["Mo", "9b", 0.1665, 0.8335, 0.8961], ["Mo", "9b", 0.1668, 0.8332, 0.3955]], "relaxed_in": "r²SCAN", "before_relaxation": {"source": "a guess, made by putting other elements into another crystal's structure, and relaxing or resizing it with learned potentials", "space_group": "R3m", "cell": {"a": 5.354, "c": 26.291}, "sites": [["Hf", "3a", 0, 0, 0], ["Zr", "3a", 0, 0, 0.1247], ["Zr", "3a", 0, 0, 0.5], ["Zr", "3a", 0, 0, 0.6253], ["Mo", "3a", 0, 0, 0.3126], ["Mo", "3a", 0, 0, 0.8123], ["Mo", "9b", 0.1665, 0.8335, 0.8961], ["Mo", "9b", 0.1666, 0.8334, 0.3954]]}}, "notes_on_the_results": {"notes": ["The relaxed crystal is itself among the listed phases, one built by analogy with a form of HfZr₃Mn₈.", "No lower state came from starting with parallel spins."]}, "run_times": {"relaxation_and_ground_state": ["The learned potential PET-MAD, first guess at the structure, which DFT may not use (12 atoms): 13 s on 4 vCPUs (AMD EPYC).", "r²SCAN single point, 5 runs (12 atoms): from 17 s (196 k-points, light settings) to 54 s (500 k-points) on 4 vCPUs (AMD EPYC), summing to 2.5 min.", "r²SCAN relaxation (12 atoms, 196 k-points, 4 steps): 11 s on 16 vCPUs (AMD EPYC).", "r²SCAN single point with band energies (12 atoms, 242 k-points, bands at 98 k-points): 17 s on 16 vCPUs (AMD EPYC).", "r²SCAN single point with density of states (12 atoms, 108 k-points, 864-point k-mesh for the density of states): 15 s on 16 vCPUs (AMD EPYC).", "r²SCAN+SOC single point with density of states (12 atoms, 108 k-points, 864-point k-mesh for the density of states): 41 s on 16 vCPUs (AMD EPYC).", "Together these used 33 vCPU-minutes."]}}